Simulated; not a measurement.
{"formula": "Cu8AlSi2", "space_group": "Immm", "property": "plasma frequency and Fermi velocity", "method": {"name": "r²SCAN", "program": "The DFT code and BoltzTraP2 26.3.1", "known_error": "In our tests on 28 metals, its plasma frequencies missed the measured ones by 13% in the median and were mostly too high, most of all in the magnets Fe and FeSn, at 1.7 and 2.6 times the measured."}, "notes": ["BoltzTraP2 interpolated the bands from 1737 irreducible k-points. The sums over the Fermi surface are at 300 K, without spin–orbit coupling. The plasma frequency is Drude's, unscreened. All electrons are taken to have one mean free path λ, which isn't calculated. Correlations that make electrons heavier are left out."], "structure": {"cell": {"a": 3.818, "b": 6.249, "c": 11.304}, "sites": [["Cu", "4g", 0, 0.291, 0], ["Cu", "4i", 0, 0, 0.1593], ["Cu", "8l", 0, 0.2215, 0.3425], ["Al", "2b", 0, 0.5, 0.5], ["Si", "4j", 0.5, 0, 0.3182]], "relaxed_in": "r²SCAN", "starting_structure": "a calculated one from the Alexandria database"}, "values": {"plasma_frequency_eV": 6.09, "rms_fermi_velocity_1e5_m_per_s": 8.55, "resistivity_times_mean_free_path_1e-16_ohm_m2": 12.1, "lowest_plasma_frequency_eV": 5.59, "highest_plasma_frequency_eV": 6.91, "resistivity_times_mean_free_path_along_best_axis_1e-16_ohm_m2": 9.53, "resistivity_times_mean_free_path_along_worst_axis_1e-16_ohm_m2": 14.8}, "ground_state": {"method": "r²SCAN", "program": "dft", "energy_above_hull_meV_per_atom": 41, "magnetic_order": "none"}, "notes_on_the_results": {"notes": ["The plasma frequency is 6.91 eV along a, 5.68 along c and 5.59 along b, with a root mean square of 6.09. On their own k-mesh, these sums have 0.24 states per eV and atom at the Fermi level.", "The resistivity times λ is 9.53 × 10⁻¹⁶ Ω m² along a, 13.4 along c and 14.8 along b, with a harmonic mean of 12.1."]}, "run_times": {"this_property": ["r²SCAN single point with band energies, 8 runs (11 atoms, 320 k-points): from 10 s (bands at 98 k-points) to 26 s (bands at 868 k-points) on 16 vCPUs (AMD EPYC), summing to 2.5 min.", "BoltzTraP2, band interpolation and Boltzmann transport, 4 runs (11 atoms, 6 bands): from 9 s (98 irreducible k-points) to 26 s (1,737 irreducible k-points) on 4 vCPUs (AMD EPYC), summing to 55 s.", "Together these used 43 vCPU-minutes."]}}